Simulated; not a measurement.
{"material": "MoTeSe on ZrSSe", "family": "stacked monolayers of transition-metal dichalcogenides", "design": {"first": "ZrSSe", "second": "MoTeSe"}, "what": "The band offsets of one monolayer on another. The barrier for an electron is the second sheet's conduction edge less the first's, and for a hole the first's valence edge less the second's. Where a sheet's two faces are of different elements, the one named last faces the other sheet. A polar sheet's free structure may be given either way up. No sheet's stability was tested. Structures are Cartesian, in Å.", "method": "Each free sheet is relaxed in r²SCAN+rVV10 within its structure type, after a rough relaxation in PBEsol. Its band edges against the vacuum are HSE06's, with r²SCAN's shift by spin–orbit coupling. A slightly strained common cell, relaxed in r²SCAN+rVV10, adds the dipole that joining makes. It stands for a twisted or incommensurate stack, on which the spacing and binding depend. The sheets' mixing of states and screening of each other are left out, as are excitons, and an alloy is one ordered cell. All is in VASP, without spin polarisation.", "check_against_measurements": {"summary": "Five measured barriers for electrons, all between dichalcogenides of Mo, W or Pt, were missed by 0.07 eV on average, and the difference between two that share a sheet by 0.13 eV, against 0.29 for predicting no change. Three are differences of excitons' energies that neglect their binding, so are probably too small (Baranowski 2017, Catanzaro 2023, Zhao 2024), one is converted from a valence offset (Li 2021, with Goryca 2019's gaps), and the only one from tunnelling spectra was missed by 0.26 eV (Zhang 2025). No polar sheet, no sheet of Zr, Hf or Pd, and no gap or binding energy was checked.", "properties": {"barrier for electrons": {"bar": "missed, with only five measured junctions and four independent changes, where it asks for six of each (their error in a change was 0.13 eV, against 0.29 for predicting none)", "least_change_taken_as_resolved": "0.3 eV"}}, "failed": {"barrier for holes": "an error in a change of 1.12 eV, against a bar of 0.35 and 1.07 for predicting no change, mostly through three doubtful measurements among nine"}}, "first": {"name": "ZrSSe", "formula": "ZrSeS", "structure_type": "octahedra, like CdI₂", "edges_against_the_facing_vacuum_eV": {"r2SCAN": {"valence": -6.253, "conduction": -5.174}, "HSE06": {"valence": -6.505, "conduction": -5.016}, "HSE06_with_spin_orbit_shift": {"valence": -6.389, "conduction": -5.012}}, "edges_in_this_cell's_zone": ["Γ", "M"], "gap_eV": 1.376, "least_direct_gap_eV": 1.981, "vacuum_rise_from_far_to_facing_side_eV": 0.084, "before_relaxing": {"symbols": ["S", "Zr", "Se"], "cell": [[3.6751, 0.0, 0.0], [-1.83755, 3.18273, 0.0], [0.0, 0.0, 17.151943]], "positions": [[-0.0, 2.12182, 7.0], [0.0, 0.0, 8.450097], [1.83755, 1.06091, 10.151943]]}, "relaxed": {"symbols": ["S", "Zr", "Se"], "cell": [[3.73564, 0.0, 0.0], [-1.86782, 3.235159, 0.0], [0.0, 0.0, 17.006284]], "positions": [[-0.0, 2.156773, 7.0], [-0.0, 0.0, 8.38677], [1.86782, 1.078386, 10.006284]]}}, "second": {"name": "MoTeSe", "formula": "MoTeSe", "structure_type": "trigonal prisms, like MoS₂", "edges_against_the_facing_vacuum_eV": {"r2SCAN": {"valence": -5.721, "conduction": -4.343}, "HSE06": {"valence": -5.924, "conduction": -4.208}, "HSE06_with_spin_orbit_shift": {"valence": -5.808, "conduction": -4.215}}, "edges_in_this_cell's_zone": ["K", "K"], "gap_eV": 1.592, "least_direct_gap_eV": 1.592, "vacuum_rise_from_far_to_facing_side_eV": 0.82, "before_relaxing": {"symbols": ["Se", "Mo", "Te"], "cell": [[3.3536, 0.0, 0.0], [-1.6768, 2.904303, 0.0], [0.0, 0.0, 17.613473]], "positions": [[-0.0, 1.936202, 7.0], [0.0, 0.0, 8.674731], [-0.0, 1.936202, 10.613473]]}, "relaxed": {"symbols": ["Se", "Mo", "Te"], "cell": [[3.423682, 0.0, 0.0], [-1.711841, 2.964995, 0.0], [0.0, 0.0, 17.458476]], "positions": [[-0.0, 1.976664, 7.0], [-0.0, 0.0, 8.606471], [-0.0, 1.976664, 10.458476]]}}, "alignment": "type II, with electrons in ZrSSe and holes in MoTeSe, 0.87 eV apart", "barriers_from_first_into_second_eV": {"electron": 0.72, "hole": -0.504}, "stack": {"principal_strains": [[0.0198, 0.0198], [-0.0187, -0.0187]], "spacing_A": 3.477, "rigid_binding_meV_per_A2": 15.57, "rise_of_second_sheet_by_the_dipole_eV": -0.077, "before_relaxing": {"symbols": ["S", "Zr", "Se", "S", "Zr", "Se", "S", "Zr", "Se", "S", "Zr", "Se", "S", "Zr", "Se", "S", "Zr", "Se", "S", "Zr", "Se", "Se", "Mo", "Te", "Se", "Mo", "Te", "Se", "Mo", "Te", "Se", "Mo", "Te", "Se", "Mo", "Te", "Se", "Mo", "Te", "Se", "Mo", "Te", "Se", "Mo", "Te", "Se", "Mo", "Te"], "cell": [[10.079171, 0.0, 0.0], [-5.039585, 8.728819, 0.0], [0.0, 0.0, 23.74076]], "positions": [[4.319645, 0.831316, 7.0], [6.479467, 1.246974, 8.38677], [5.039586, 2.909606, 10.006284], [3.599704, 4.572238, 7.0], [5.759527, 4.987897, 8.38677], [4.319646, 6.650529, 10.006284], [0.719941, 2.07829, 7.0], [2.879763, 2.493948, 8.38677], [1.439882, 4.156581, 10.006284], [2.879764, 8.313161, 7.0], [0.0, 0.0, 8.38677], [8.63929, 1.662632, 10.006284], [0.0, 5.819213, 7.0], [2.159823, 6.234871, 8.38677], [0.719942, 7.897503, 10.006284], [7.199408, 3.325264, 7.0], [-0.719941, 3.740922, 8.38677], [-2.159822, 5.403555, 10.006284], [-3.599704, 7.066187, 7.0], [-1.439881, 7.481845, 8.38677], [2.159823, 0.415658, 10.006284], [-1.369861, 5.019344, 13.282284], [-3.049723, 5.989213, 14.888755], [-1.369861, 5.019344, 16.74076], [1.989863, 5.019344, 13.282284], [0.31, 5.989213, 14.888755], [1.989863, 5.019344, 16.74076], [5.349587, 5.019344, 13.282284], [3.669724, 5.989213, 14.888755], [5.349587, 5.019344, 16.74076], [0.310001, 2.109737, 13.282284], [-1.369862, 3.079606, 14.888755], [0.310001, 2.109737, 16.74076], [3.669725, 2.109737, 13.282284], [1.989862, 3.079606, 14.888755], [3.669725, 2.109737, 16.74076], [7.029448, 2.109737, 13.282284], [5.349586, 3.079606, 14.888755], [7.029448, 2.109737, 16.74076], [-3.049723, 7.92895, 13.282284], [0.31, 0.17, 14.888755], [-3.049723, 7.92895, 16.74076], [0.310001, 7.92895, 13.282284], [3.669724, 0.17, 14.888755], [0.310001, 7.92895, 16.74076], [3.669725, 7.92895, 13.282284], [7.029448, 0.17, 14.888755], [3.669725, 7.92895, 16.74076]]}, "relaxed": {"symbols": ["S", "Zr", "Se", "S", "Zr", "Se", "S", "Zr", "Se", "S", "Zr", "Se", "S", "Zr", "Se", "S", "Zr", "Se", "S", "Zr", "Se", "Se", "Mo", "Te", "Se", "Mo", "Te", "Se", "Mo", "Te", "Se", "Mo", "Te", "Se", "Mo", "Te", "Se", "Mo", "Te", "Se", "Mo", "Te", "Se", "Mo", "Te", "Se", "Mo", "Te"], "cell": [[10.079171, 0.0, 0.0], [-5.039585, 8.728819, 0.0], [0.0, 0.0, 23.930584]], "positions": [[4.317177, 0.832188, 7.001008], [6.478257, 1.247092, 8.355323], [5.041514, 2.910414, 9.948052], [3.600391, 4.573861, 7.000611], [5.760164, 4.987141, 8.353838], [4.31973, 6.64849, 9.947337], [0.720177, 2.077883, 7.0], [2.87904, 2.494683, 8.355212], [1.436152, 4.151629, 9.942796], [2.880931, 8.314471, 7.000651], [-2.1e-05, 0.000129, 8.357272], [8.640366, 1.661805, 9.948961], [-0.000356, 5.818375, 7.001268], [2.160737, 6.235803, 8.35523], [0.724173, 7.896674, 9.934469], [7.200334, 3.322549, 7.000453], [-0.719344, 3.739979, 8.35583], [-2.164712, 5.406971, 9.940495], [-3.600461, 7.066173, 7.000429], [-1.440641, 7.481014, 8.355358], [2.160232, 0.419787, 9.945862], [-1.364674, 5.017074, 13.426085], [-3.049493, 5.986825, 15.050483], [-1.370049, 5.018442, 16.929979], [1.99371, 5.024309, 13.424184], [0.311329, 5.988826, 15.053867], [1.990712, 5.01924, 16.929777], [5.351025, 5.018468, 13.415357], [3.672043, 5.99102, 15.049713], [5.349547, 5.019032, 16.929103], [0.312667, 2.110522, 13.414724], [-1.369324, 3.077387, 15.049056], [0.310118, 2.109468, 16.928222], [3.667901, 2.109216, 13.417372], [1.990024, 3.080317, 15.048889], [3.669325, 2.110185, 16.929139], [7.026835, 2.110826, 13.416764], [5.34849, 3.079669, 15.048659], [7.029152, 2.110057, 16.928953], [-3.050138, 7.923215, 13.420781], [0.309892, 0.170327, 15.047681], [-3.05056, 7.928656, 16.92917], [0.30651, 7.929484, 13.432449], [3.66672, 0.170596, 15.051593], [0.309702, 7.929504, 16.930584], [3.667621, 7.931939, 13.41824], [7.02918, 0.171705, 15.05081], [3.670051, 7.929412, 16.928845]]}}, "run_times": ["r²SCAN+rVV10 relaxation of a free sheet in VASP, on 9×9 k-points, 2 runs (3 atoms): 276 to 398 s each on 16 vCPUs (AMD EPYC, Intel Xeon).", "r²SCAN and HSE06 bands of a free sheet in VASP, on 12×12 k-points (3 atoms): 125 s on 16 vCPUs (Intel Xeon).", "r²SCAN bands of a free sheet with spin–orbit coupling in VASP, on 24×24 k-points (3 atoms): 272 s on 16 vCPUs (AMD EPYC).", "r²SCAN and HSE06 bands of a free sheet in VASP, on 18×18 k-points (3 atoms): 312 s on 16 vCPUs (Intel Xeon).", "r²SCAN bands of a free sheet with spin–orbit coupling in VASP, on 36×36 k-points (3 atoms): 416 s on 16 vCPUs (Intel Xeon).", "r²SCAN+rVV10 search for the stack's spacing in VASP, on 2×2 k-points (48 atoms): 1,236 s on 16 vCPUs (AMD EPYC).", "r²SCAN+rVV10 relaxation of the stack in VASP, on 2×2 k-points (48 atoms): 1,398 s on 16 vCPUs (AMD EPYC).", "r²SCAN+rVV10 energy and dipole of the stack in VASP, on 2×2 k-points (48 atoms): 680 s on 16 vCPUs (AMD EPYC).", "r²SCAN+rVV10 energy and dipole of the stack's lower sheet in VASP, on 2×2 k-points (21 atoms): 279 s on 16 vCPUs (AMD EPYC).", "r²SCAN+rVV10 energy and dipole of the stack's upper sheet in VASP, on 2×2 k-points (27 atoms): 777 s on 16 vCPUs (AMD EPYC)."]}